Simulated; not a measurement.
{"formula": "SbO2", "space_group": "Pnna", "property": "infrared spectrum", "method": {"name": "r²SCAN, from the harmonic vibrations at Γ and the Born charges", "program": "dft", "known_error": "In our tests of r²SCAN on 200 measured infrared and Raman lines of 41 crystals, half of the frequencies were within 1.6% and nine in ten within 7%, soft ones worst, but no intensity was compared with a measurement."}, "notes": ["By symmetry, the optical modes are 8Ag + 9B1g + 10B2g + 9B3g, seen in Raman spectra alone; 8B1u + 9B2u + 8B3u, seen in infrared spectra alone; and 8Au, seen in neither.", "Only a few kinds of bond are examined in naming a mode's motion, so it may also stretch others.", "The lines are at their harmonic, transverse frequencies, and a negative one is imaginary. Stability away from Γ wasn't calculated. Intensities are areas, averaged over directions and for a mole of the formula as it's written. A relative one has the largest as 100, and is null where symmetry forbids the line. Brackets give the direction of the field that is absorbed. Only the main shares of the kinetic energy are given.", "The values leave out spin–orbit coupling.", "The remaining notes are on the crystal's structure and ground state.", "The gap in r²SCAN is typically 20 to 30% too narrow, by our tests."], "caution": "Some of these results are doubtful; see the notes after them.", "structure": {"cell": {"a": 5.505, "b": 11.863, "c": 4.84}, "sites": [["Sb", "4c", 0.25, 0, 0.2117], ["Sb", "4d", 0.6162, 0.25, 0.25], ["O", "8e", 0.0803, 0.0952, 0.9197], ["O", "8e", 0.139, 0.6906, 0.0029]], "relaxed_in": "r²SCAN", "starting_structure": "a calculated one from the Materials Project"}, "values": {"infrared_active_lines": 25, "strongest_line_cm-1": null, "as_calculated_for_the_unstable_structure": {"strongest_line_cm-1": 323, "its_intensity_km_per_mol": 487, "total_intensity_km_per_mol": 2936, "highest_polar_longitudinal_frequency_cm-1": 811, "lines": [{"frequency_cm-1": -66, "symmetry": "B2u (∥ b)", "relative_intensity": 2, "raman_active": false, "kinetic_energy": "O 84%, Sb 16%"}, {"frequency_cm-1": -32, "symmetry": "B1g", "relative_intensity": null, "raman_active": true, "kinetic_energy": "O 98%"}, {"frequency_cm-1": 47, "symmetry": "B2g", "relative_intensity": null, "raman_active": true, "kinetic_energy": "Sb 87%"}, {"frequency_cm-1": 72, "symmetry": "B3g", "relative_intensity": null, "raman_active": true, "kinetic_energy": "Sb 99%"}, {"frequency_cm-1": 82, "symmetry": "Ag", "relative_intensity": null, "raman_active": true, "kinetic_energy": "Sb 77%, O 23%"}, {"frequency_cm-1": 82, "symmetry": "B2u (∥ b)", "relative_intensity": 0, "raman_active": false, "kinetic_energy": "Sb 81%, O 19%"}, {"frequency_cm-1": 98, "symmetry": "B3u (∥ a)", "relative_intensity": 6, "raman_active": false, "kinetic_energy": "Sb 89%"}, {"frequency_cm-1": 98, "symmetry": "B2g", "relative_intensity": null, "raman_active": true, "kinetic_energy": "Sb 85%, O 15%"}, {"frequency_cm-1": 105, "symmetry": "Au", "relative_intensity": null, "raman_active": false, "kinetic_energy": "Sb 88%"}, {"frequency_cm-1": 134, "symmetry": "B1u (∥ c)", "relative_intensity": 2, "raman_active": false, "kinetic_energy": "Sb 86%"}, {"frequency_cm-1": 145, "symmetry": "B2g", "relative_intensity": null, "raman_active": true, "kinetic_energy": "Sb 93%"}, {"frequency_cm-1": 145, "symmetry": "B1g", "relative_intensity": null, "raman_active": true, "kinetic_energy": "Sb 86%"}, {"frequency_cm-1": 175, "symmetry": "B3u (∥ a)", "relative_intensity": 4, "raman_active": false, "kinetic_energy": "Sb 53%, O 47%"}, {"frequency_cm-1": 181, "symmetry": "B2u (∥ b)", "relative_intensity": 52, "raman_active": false, "kinetic_energy": "Sb 53%, O 47%"}, {"frequency_cm-1": 191, "symmetry": "B3g", "relative_intensity": null, "raman_active": true, "kinetic_energy": "Sb 95%"}, {"frequency_cm-1": 195, "symmetry": "Ag", "relative_intensity": null, "raman_active": true, "kinetic_energy": "Sb 88%"}, {"frequency_cm-1": 200, "symmetry": "B1g", "relative_intensity": null, "raman_active": true, "kinetic_energy": "Sb 73%, O 27%"}, {"frequency_cm-1": 202, "symmetry": "B3u (∥ a)", "relative_intensity": 2, "raman_active": false, "kinetic_energy": "O 54%, Sb 46%"}, {"frequency_cm-1": 212, "symmetry": "B1u (∥ c)", "relative_intensity": 0, "raman_active": false, "kinetic_energy": "Sb 86%"}, {"frequency_cm-1": 218, "symmetry": "B2g", "relative_intensity": null, "raman_active": true, "kinetic_energy": "O 70%, Sb 30%"}, {"frequency_cm-1": 221, "symmetry": "B2u (∥ b)", "relative_intensity": 9, "raman_active": false, "kinetic_energy": "O 82%, Sb 18%"}, {"frequency_cm-1": 242, "symmetry": "B3g", "relative_intensity": null, "raman_active": true, "kinetic_energy": "O 85%, Sb 15%"}, {"frequency_cm-1": 246, "symmetry": "B2g", "relative_intensity": null, "raman_active": true, "kinetic_energy": "O 76%, Sb 24%"}, {"frequency_cm-1": 247, "symmetry": "B1u (∥ c)", "relative_intensity": 42, "raman_active": false, "kinetic_energy": "O 82%, Sb 18%"}, {"frequency_cm-1": 249, "symmetry": "Ag", "relative_intensity": null, "raman_active": true, "kinetic_energy": "O 87%"}, {"frequency_cm-1": 263, "symmetry": "B3u (∥ a)", "relative_intensity": 14, "raman_active": false, "kinetic_energy": "O 90%"}, {"frequency_cm-1": 264, "symmetry": "Ag", "relative_intensity": null, "raman_active": true, "kinetic_energy": "O 89%"}, {"frequency_cm-1": 264, "symmetry": "B1g", "relative_intensity": null, "raman_active": true, "kinetic_energy": "O 79%, Sb 21%"}, {"frequency_cm-1": 268, "symmetry": "B2g", "relative_intensity": null, "raman_active": true, "kinetic_energy": "Sb 68%, O 32%"}, {"frequency_cm-1": 275, "symmetry": "Au", "relative_intensity": null, "raman_active": false, "kinetic_energy": "Sb 63%, O 37%"}, {"frequency_cm-1": 278, "symmetry": "B3g", "relative_intensity": null, "raman_active": true, "kinetic_energy": "O 53%, Sb 47%"}, {"frequency_cm-1": 284, "symmetry": "B2u (∥ b)", "relative_intensity": 2, "raman_active": false, "kinetic_energy": "Sb 86%"}, {"frequency_cm-1": 302, "symmetry": "B1g", "relative_intensity": null, "raman_active": true, "kinetic_energy": "Sb 87%"}, {"frequency_cm-1": 314, "symmetry": "B1u (∥ c)", "relative_intensity": 0, "raman_active": false, "kinetic_energy": "O 91%"}, {"frequency_cm-1": 318, "symmetry": "Au", "relative_intensity": null, "raman_active": false, "kinetic_energy": "O 86%"}, {"frequency_cm-1": 323, "symmetry": "B3u (∥ a)", "relative_intensity": 100, "raman_active": false, "kinetic_energy": "O 92%", "motion": "stretches Sb–O"}, {"frequency_cm-1": 347, "symmetry": "B2u (∥ b)", "relative_intensity": 13, "raman_active": false, "kinetic_energy": "O 81%, Sb 19%", "motion": "stretches Sb–O"}, {"frequency_cm-1": 358, "symmetry": "B1u (∥ c)", "relative_intensity": 27, "raman_active": false, "kinetic_energy": "O 92%"}, {"frequency_cm-1": 367, "symmetry": "B2g", "relative_intensity": null, "raman_active": true, "kinetic_energy": "O 98%"}, {"frequency_cm-1": 383, "symmetry": "B3g", "relative_intensity": null, "raman_active": true, "kinetic_energy": "O 98%"}, {"frequency_cm-1": 388, "symmetry": "Au", "relative_intensity": null, "raman_active": false, "kinetic_energy": "O 83%, Sb 17%"}, {"frequency_cm-1": 392, "symmetry": "Ag", "relative_intensity": null, "raman_active": true, "kinetic_energy": "O 98%"}, {"frequency_cm-1": 398, "symmetry": "B3g", "relative_intensity": null, "raman_active": true, "kinetic_energy": "O 62%, Sb 38%"}, {"frequency_cm-1": 406, "symmetry": "Au", "relative_intensity": null, "raman_active": false, "kinetic_energy": "O 94%"}, {"frequency_cm-1": 410, "symmetry": "B2u (∥ b)", "relative_intensity": 91, "raman_active": false, "kinetic_energy": "O 56%, Sb 44%"}, {"frequency_cm-1": 431, "symmetry": "B3u (∥ a)", "relative_intensity": 22, "raman_active": false, "kinetic_energy": "O 99%"}, {"frequency_cm-1": 434, "symmetry": "B1g", "relative_intensity": null, "raman_active": true, "kinetic_energy": "O 99%", "motion": "stretches Sb–O"}, {"frequency_cm-1": 456, "symmetry": "Ag", "relative_intensity": null, "raman_active": true, "kinetic_energy": "O 99%", "motion": "stretches Sb–O"}, {"frequency_cm-1": 458, "symmetry": "B2g", "relative_intensity": null, "raman_active": true, "kinetic_energy": "O 98%", "motion": "stretches Sb–O"}, {"frequency_cm-1": 466, "symmetry": "B3g", "relative_intensity": null, "raman_active": true, "kinetic_energy": "O 97%", "motion": "stretches Sb–O"}, {"frequency_cm-1": 476, "symmetry": "Au", "relative_intensity": null, "raman_active": false, "kinetic_energy": "O 94%", "motion": "stretches Sb–O"}, {"frequency_cm-1": 483, "symmetry": "B1u (∥ c)", "relative_intensity": 1, "raman_active": false, "kinetic_energy": "O 97%", "motion": "stretches Sb–O"}, {"frequency_cm-1": 517, "symmetry": "B1g", "relative_intensity": null, "raman_active": true, "kinetic_energy": "O 78%, Sb 22%"}, {"frequency_cm-1": 586, "symmetry": "B2u (∥ b)", "relative_intensity": 29, "raman_active": false, "kinetic_energy": "O 98%", "motion": "stretches Sb–O"}, {"frequency_cm-1": 605, "symmetry": "Au", "relative_intensity": null, "raman_active": false, "kinetic_energy": "O 95%", "motion": "stretches Sb–O"}, {"frequency_cm-1": 609, "symmetry": "B1g", "relative_intensity": null, "raman_active": true, "kinetic_energy": "O 98%", "motion": "stretches Sb–O"}, {"frequency_cm-1": 613, "symmetry": "B3g", "relative_intensity": null, "raman_active": true, "kinetic_energy": "O 99%", "motion": "stretches Sb–O"}, {"frequency_cm-1": 622, "symmetry": "B2u (∥ b)", "relative_intensity": 21, "raman_active": false, "kinetic_energy": "O 97%", "motion": "stretches Sb–O"}, {"frequency_cm-1": 623, "symmetry": "B1u (∥ c)", "relative_intensity": 71, "raman_active": false, "kinetic_energy": "O 95%", "motion": "stretches Sb–O"}, {"frequency_cm-1": 639, "symmetry": "B2g", "relative_intensity": null, "raman_active": true, "kinetic_energy": "O 96%", "motion": "stretches Sb–O"}, {"frequency_cm-1": 682, "symmetry": "B3u (∥ a)", "relative_intensity": 22, "raman_active": false, "kinetic_energy": "O 94%", "motion": "stretches Sb–O"}, {"frequency_cm-1": 701, "symmetry": "Ag", "relative_intensity": null, "raman_active": true, "kinetic_energy": "O 96%", "motion": "stretches Sb–O"}, {"frequency_cm-1": 723, "symmetry": "B3u (∥ a)", "relative_intensity": 39, "raman_active": false, "kinetic_energy": "O 93%", "motion": "stretches Sb–O"}, {"frequency_cm-1": 733, "symmetry": "Ag", "relative_intensity": null, "raman_active": true, "kinetic_energy": "O 96%", "motion": "stretches Sb–O"}, {"frequency_cm-1": 738, "symmetry": "B1g", "relative_intensity": null, "raman_active": true, "kinetic_energy": "O 93%", "motion": "stretches Sb–O"}, {"frequency_cm-1": 753, "symmetry": "B1u (∥ c)", "relative_intensity": 29, "raman_active": false, "kinetic_energy": "O 94%", "motion": "stretches Sb–O"}, {"frequency_cm-1": 755, "symmetry": "B2g", "relative_intensity": null, "raman_active": true, "kinetic_energy": "O 94%", "motion": "stretches Sb–O"}, {"frequency_cm-1": 821, "symmetry": "Au", "relative_intensity": null, "raman_active": false, "kinetic_energy": "O 100%", "motion": "stretches Sb–O"}, {"frequency_cm-1": 822, "symmetry": "B3g", "relative_intensity": null, "raman_active": true, "kinetic_energy": "O 100%", "motion": "stretches Sb–O"}]}}, "ground_state": {"method": "r²SCAN", "program": "dft", "energy_above_hull_meV_per_atom": 5, "magnetic_order": "none"}, "notes_on_the_results": {"notes": ["The second strongest line, at 410 cm⁻¹, is 91% as strong as the strongest, so a small error could make them change places. No line or strength counts as a value, since the structure is unstable.", "The Born charges, as means over directions and each element's atoms, are 4.76 for Sb and −2.38 for O. A line's dipole needn't follow from the mean Born charges, since their principal values run from 3.57 to 5.59 for Sb and from −3.52 to −1.06 for O.", "An imaginary frequency means that in r²SCAN the crystal would distort along that vibration. Moving the atoms along the vibration at 66i cm⁻¹ would lower the space group to Pna2_1.", "The remaining notes are on the crystal's structure and ground state.", "The crystal lies 5 meV per atom above another structure of this formula, a measured one (COD 9005378) in space group C2/c."]}, "run_times": {"this_property": ["r²SCAN DFPT Γ-point phonons, permittivity and Born charges with their ground state (24 atoms, 48 k-points, further k-points of its own for the field's response): 76 s on 16 vCPUs (AMD EPYC)."]}}